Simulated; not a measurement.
{"formula": "K2Li3GaO4", "space_group": "P2_1/c", "property": "band gap under pressure", "method": {"name": "r²SCAN, from cells of slightly less and more volume with the shape and atoms relaxed, at 0 K", "program": "dft", "known_error": "In our tests of r²SCAN on nine mostly stiff crystals without moments, the gap's dE/d ln V was on average 1.0 eV from the measured one and its dE/dP 7 meV per GPa, though a soft crystal's error per GPa can be many times that."}, "notes": ["The remaining notes are on the crystal's structure and ground state.", "The gap in r²SCAN is typically 20 to 30% too narrow, by our tests."], "values": {"gap_slope_with_pressure_meV_per_GPa": 86.6, "gap_slope_with_log_volume_eV": -5.5, "least_direct_gap_slope_with_log_volume_eV": -5.5, "hydrostatic_bulk_modulus_GPa": 63.5}, "structure": {"cell": {"a": 5.513, "b": 8.754, "c": 10.902, "beta": 111.55}, "sites": [["K", "4e", 0.2031, 0.0076, 0.3612], ["K", "4e", 0.2192, 0.2254, 0.6077], ["Li", "4e", 0.1185, 0.738, 0.7013], ["Li", "4e", 0.1269, 0.009, 0.9297], ["Li", "4e", 0.4068, 0.5363, 0.2968], ["Ga", "4e", 0.3983, 0.7112, 0.5634], ["O", "4e", 0.2425, 0.5509, 0.6233], ["O", "4e", 0.2466, 0.1773, 0.8572], ["O", "4e", 0.2673, 0.6895, 0.3809], ["O", "4e", 0.2818, 0.6089, 0.1146]], "relaxed_in": "r²SCAN", "starting_structure": "a calculated one from the Materials Project"}, "ground_state": {"method": "r²SCAN", "program": "dft", "energy_above_hull_meV_per_atom": 0, "band_gap_eV": 4.36, "magnetic_order": "none"}, "notes_on_the_results": {"notes": ["With 2% less and more volume (steps of 0.02 in ln V), and the shape and atoms relaxed, the pressure changes by +1.34 and −1.21 GPa, which is a bulk modulus of 63.5 GPa. Each 1% of volume changes a by 0.29%, b by 0.44% and c by 0.27%, and the angles too.", "The r²SCAN gap changes by +110 meV when squeezed and by −110 meV when stretched, so dE/d ln V is −5.50 eV and dE/dP is 86.6 meV per GPa.", "The gap stays direct, so the least direct gap has nearly the same slope."]}, "run_times": {"this_property": ["r²SCAN relaxation in a fixed cell, 9 runs (40 atoms, 84 k-points): from 19 s (1 step) to 45 s (5 steps) on 16 vCPUs (AMD EPYC), summing to 5.0 min.", "r²SCAN single point with band energies, 3 runs (40 atoms, 24 k-points): from 17 s (bands at 27 k-points) to 20 s (bands at 56 k-points) on 16 vCPUs (AMD EPYC), summing to 56 s.", "Together these used 95 vCPU-minutes."]}}